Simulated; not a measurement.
{"formula": "Ba2Pd2In", "space_group": "Cmmm", "property": "relaxed structure and formation energy", "method": {"name": "r²SCAN", "program": "dft", "known_error": "On alloys and other crystals with few anions or none in our tests, it missed measured formation enthalpies by 0.05 eV per atom and volumes by 1.5% on average. Its competing phases and elements may have used any of our builds. Put on one zero, their energies agreed within 0.13 meV per atom in nine of ten, but about one magnetic run in fifty ended in another state."}, "notes": ["A learned potential took the relaxation's first steps, and DFT finished it. No distortion of lower symmetry was looked for, except any that an order of spins or orbitals brings, so the crystal may be unstable against one.", "The hull is built from a list of measured and predicted phases of these elements, in the same method. Most of those were relaxed by a learned potential and then loosely by DFT, which in a few left the potential's cell as it was.", "In our tests the cohesive energies of 22 transition metals missed by 0.4 eV per atom on average, and a compound carries its elements' errors in proportion.", "The states at the Fermi level are averaged over about 0.1 eV.", "The formation energy is relative to bcc Ba, fcc Pd (ferromagnetic in r²SCAN, unlike the real metal; the moments lower that metal by about 10 meV per Pd atom) and tetragonal In."], "structure": {"cell": {"a": 4.477, "b": 14.785, "c": 4.457}, "sites": [["Ba", "4i", 0, 0.1359, 0], ["Pd", "4j", 0, 0.3109, 0.5], ["In", "2c", 0.5, 0, 0.5]], "relaxed_in": "r²SCAN", "before_relaxation": {"source": "a calculated one from the Alexandria database", "space_group": "Cmmm", "cell": {"a": 4.522, "b": 14.821, "c": 4.534}, "sites": [["Ba", "4i", 0, 0.1355, 0], ["Pd", "4j", 0, 0.3101, 0.5], ["In", "2c", 0.5, 0, 0.5]]}}, "values": {"formation_energy_eV_per_atom": -0.604, "energy_above_hull_meV_per_atom": 52, "cohesive_energy_eV_per_atom": 3.54, "band_gap_eV": 0.0, "states_at_fermi_level_per_eV_per_atom": 0.46, "unenhanced_sommerfeld_coefficient_mJ_per_K2_per_mol_of_atoms": 1.09, "density_g_per_cm3": 6.78, "volume_Å3_per_atom": 29.5, "magnetic_order": "none", "dimensions_of_bonding": 3, "is_polar": false, "nearest_neighbours_Å": {"Pd–In": 2.8, "Ba–Pd": 3.26}, "neighbours": {"Ba": "6 Pd (4 at 3.26 and 2 at 3.41 Å), 4 In at 3.74 Å and 3 Ba (1 at 4.02 and 2 at 4.05 Å)", "Pd": "1 In at 2.80 Å, 2 Pd at 2.87 Å and 6 Ba (4 at 3.26 and 2 at 3.41 Å)", "In": "2 Pd at 2.80 Å (180° apart) and 8 Ba at 3.74 Å"}, "lowest_mixture_of_other_formulas": [{"formula": "BaPdIn", "space_group": "C2/m", "share_of_atoms": 0.6, "formation_energy_eV_per_atom": -0.687, "structure_is_from": "Alexandria"}, {"formula": "BaPd", "space_group": "P6_3/mmc", "share_of_atoms": 0.4, "formation_energy_eV_per_atom": -0.589, "structure_is_from": "the Materials Project"}], "energy_above_that_mixture_meV_per_atom": 44}, "notes_on_the_results": {"notes": ["The crystal lies 52 meV per atom above another structure of this formula, one built by analogy with a form of Sr₂Pd₂In, in space group C2/c. That structure has a formation energy of −0.656 eV per atom and 28.3 Å³ per atom, and is listed with 10 atoms in its primitive cell. On its own mesh of k-points, that structure's gap is zero in r²SCAN.", "No lower state came from starting with parallel spins."]}, "run_times": {"relaxation_and_ground_state": ["The learned potential PET-MAD, first guess at the structure, which DFT may not use (5 atoms): 19 s on 4 vCPUs (Intel Xeon).", "r²SCAN single point, 5 runs (5 atoms): from 10 s (75 k-points, spin-polarised) to 25 s (576 k-points) on 4 vCPUs (Intel Xeon), summing to 84 s.", "r²SCAN relaxation (5 atoms, 280 k-points, 4 steps): 20 s on 4 vCPUs (Intel Xeon).", "r²SCAN single point with band energies (5 atoms, 336 k-points, bands at 262 k-points): 11 s on 16 vCPUs (Intel Xeon).", "Together these used 11 vCPU-minutes."]}}